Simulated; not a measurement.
{"material": "amorphous Si₀.₈Hf₀.₂O₂ on InAs", "family": "amorphous insulators on silicon, germanium and other cubic channels", "design": {"channel": "InAs", "host": "Si", "guest": "Hf", "share": 0.2, "nitrogen": 0}, "what": "one cell of amorphous Si₀.₈Hf₀.₂O₂", "formula": "Hf7O70Si28", "method": "Quenched from the melt with the learned potential PET-MAD, which also gave the vibrations, and relaxed with its cell in r²SCAN (our DFT code). The gap with vibrations is from one snapshot, so its difference from the gap at rest is noisy. A gap is at Γ. It passes over one filled level for every 20 anions, and up to as many empty ones that are spread over fewer than ten atoms. The optical permittivity is from r²SCAN in VASP.", "check_against_measurements": {"summary": "This method failed its check, against internal photoemission from one group on 12 channels and photoemission from seven groups on silicon. Between channels, a change in the insulator's conduction edge over the channel's valence edge was 0.68 eV off (root mean square), where 0.5 was allowed and predicting no change gives 0.70. A change of insulator was 0.69 eV off for electrons, against 0.64, and 0.87 for holes, against 0.92. Without silica, both were about twice as far off as predicting no change. Against internal photoemission, the conduction edges of insulators other than silica lay 0.5 eV too low on silicon, on average, and 0.5 eV too high on germanium. Barriers for holes were 0.7 eV too high on average, and Al₂O₃'s and HfO₂'s on silicon 0.9 to 2.3 eV too high. Nine of the alloy channels weren't compared, SiGe among them. The channel's gap, which the barrier for electrons subtracts, is unchecked, as are the density, the permittivity and the bonds.", "properties": {}}, "caveats": ["By our own rule, a cell is partly crystallised if its cations' strongest Bragg peak is over half a perfect crystal's. Glassy ones have 0.15 to 0.4 of it, and some lie between.", "The hybrid's gaps of these glasses can miss those of real films by about 2 eV either way. Silica's is 9.9 eV against a measured 8.9 (Afanas'ev and Stesmans, 2000)."], "quench_ps": 13.8, "partly_crystallised": false, "density_g_cm3": 3.282, "optical_permittivity_zz": 2.362, "gap_ev": {"r2scan": 5.658, "hse06": 6.757, "dielectric_dependent_pbe0": 9.243, "dielectric_dependent_pbe0_with_vibrations": 8.845}, "cations": {"Hf": {"anions_around": 5.286, "median_bond_angstrom": 1.997}, "Si": {"anions_around": 4.0, "median_bond_angstrom": 1.62}}, "largest_force_left_ev_angstrom": 0.032, "structure_from_learned_potential": {"lattice_angstrom": [[11.654, 0.0, 0.0], [0.0, 11.654, 0.0], [0.0, 0.0, 11.654]], "sites_fractional": [["O", 0.8695, 0.2521, 0.3817], ["Hf", 0.784, 0.3652, 0.4662], ["Si", 0.6401, 0.9082, 0.2514], ["O", 0.2505, 0.3585, 0.2504], ["Si", 0.1571, 0.6239, 0.5197], ["Si", 0.9399, 0.1773, 0.2919], ["O", 0.1074, 0.9142, 0.2211], ["O", 0.5419, 0.827, 0.5555], ["O", 0.513, 0.0904, 0.0572], ["O", 0.3773, 0.1251, 0.2337], ["O", 0.6927, 0.4561, 0.3473], ["O", 0.9688, 0.9882, 0.8004], ["O", 0.933, 0.956, 0.0858], ["Si", 0.499, 0.2187, 0.0019], ["O", 0.9777, 0.2117, 0.9497], ["Si", 0.275, 0.8914, 0.9761], ["Hf", 0.8511, 0.8096, 0.517], ["Si", 0.2955, 0.6219, 0.9216], ["Hf", 0.6808, 0.6284, 0.2564], ["Si", 0.3231, 0.2353, 0.6189], ["O", 0.559, 0.055, 0.5361], ["O", 0.9835, 0.8293, 0.3848], ["O", 0.1066, 0.3918, 0.9183], ["O", 0.666, 0.9136, 0.3883], ["O", 0.605, 0.2646, 0.925], ["Si", 0.0859, 0.4948, 0.0094], ["Si", 0.2658, 0.8304, 0.6471], ["O", 0.3065, 0.9898, 0.8817], ["O", 0.2998, 0.9507, 0.5848], ["Si", 0.3018, 0.4862, 0.6836], ["O", 0.1156, 0.6273, 0.3872], ["O", 0.1911, 0.584, 0.0053], ["O", 0.0578, 0.247, 0.2715], ["O", 0.3843, 0.2083, 0.9241], ["O", 0.0975, 0.0439, 0.6287], ["Si", 0.0542, 0.9445, 0.3453], ["O", 0.1365, 0.8877, 0.002], ["Si", 0.0491, 0.9341, 0.702], ["Si", 0.6236, 0.9344, 0.519], ["O", 0.0472, 0.5819, 0.5973], ["O", 0.8368, 0.6596, 0.5958], ["O", 0.776, 0.0675, 0.9831], ["O", 0.997, 0.7446, 0.1259], ["Si", 0.3039, 0.1248, 0.8493], ["Si", 0.2028, 0.0403, 0.5382], ["O", 0.8085, 0.7111, 0.3701], ["O", 0.2053, 0.7498, 0.5524], ["O", 0.5861, 0.6435, 0.7021], ["O", 0.0719, 0.4391, 0.1382], ["Si", 0.541, 0.598, 0.0121], ["O", 0.85, 0.6023, 0.1742], ["O", 0.8743, 0.1593, 0.1705], ["O", 0.4457, 0.2532, 0.5559], ["O", 0.8184, 0.7319, 0.9726], ["O", 0.4763, 0.3092, 0.1048], ["Si", 0.6549, 0.2792, 0.7954], ["O", 0.1642, 0.86, 0.7407], ["Si", 0.5658, 0.4869, 0.4076], ["Si", 0.8261, 0.0438, 0.1093], ["O", 0.1615, 0.9864, 0.4185], ["O", 0.3057, 0.7619, 0.9317], ["O", 0.9139, 0.5233, 0.4206], ["Si", 0.4307, 0.0253, 0.152], ["O", 0.7858, 0.2359, 0.786], ["O", 0.5101, 0.9474, 0.233], ["O", 0.2604, 0.5394, 0.5621], ["O", 0.5821, 0.19, 0.7173], ["O", 0.67, 0.2524, 0.5169], ["O", 0.6608, 0.7833, 0.2018], ["O", 0.5506, 0.6175, 0.3695], ["Hf", 0.9601, 0.6565, 0.3141], ["Si", 0.5213, 0.7741, 0.6818], ["Si", 0.9164, 0.5497, 0.5618], ["O", 0.9697, 0.5658, 0.9831], ["O", 0.5814, 0.5574, 0.1362], ["O", 0.4744, 0.3933, 0.3677], ["O", 0.2663, 0.3501, 0.6752], ["O", 0.9758, 0.8549, 0.6173], ["O", 0.862, 0.4302, 0.6048], ["O", 0.6431, 0.4098, 0.7467], ["O", 0.5564, 0.7381, 0.9929], ["O", 0.7297, 0.9944, 0.1922], ["O", 0.3403, 0.9373, 0.0907], ["Si", 0.1075, 0.2554, 0.9495], ["Hf", 0.4017, 0.2925, 0.2524], ["Hf", 0.6738, 0.7205, 0.8775], ["Si", 0.5716, 0.5035, 0.675], ["O", 0.6353, 0.5597, 0.9149], ["O", 0.5936, 0.839, 0.7789], ["O", 0.2449, 0.1719, 0.5215], ["O", 0.3821, 0.7699, 0.6978], ["O", 0.4114, 0.5643, 0.9726], ["O", 0.7436, 0.9201, 0.5869], ["Si", 0.0449, 0.8783, 0.1039], ["Hf", 0.8767, 0.1172, 0.8611], ["O", 0.9622, 0.0487, 0.3422], ["O", 0.1652, 0.2433, 0.0755], ["Si", 0.9006, 0.6611, 0.0558], ["O", 0.3401, 0.1397, 0.7178], ["Si", 0.1348, 0.3225, 0.1867], ["Si", 0.5668, 0.187, 0.5796], ["O", 0.265, 0.5648, 0.795], ["O", 0.1751, 0.1752, 0.8608], ["O", 0.4387, 0.4804, 0.6905], ["O", 0.6072, 0.4807, 0.5422]]}, "structure_after_r2scan": {"lattice_angstrom": [[11.883, 0.035, -0.023], [0.035, 11.335, -0.201], [-0.023, -0.201, 11.858]], "sites_fractional": [["O", 0.8694, 0.2492, 0.3864], ["Hf", 0.7788, 0.363, 0.4681], ["Si", 0.6481, 0.9084, 0.2475], ["O", 0.2502, 0.364, 0.2429], ["Si", 0.152, 0.6157, 0.5211], ["Si", 0.9445, 0.1844, 0.2922], ["O", 0.1128, 0.9051, 0.2231], ["O", 0.5479, 0.8227, 0.5629], ["O", 0.5121, 0.095, 0.0486], ["O", 0.3883, 0.1325, 0.2306], ["O", 0.6919, 0.4507, 0.3468], ["O", 0.968, 0.9888, 0.7964], ["O", 0.9435, 0.9605, 0.0883], ["Si", 0.4935, 0.2258, 0.998], ["O", 0.9757, 0.2102, 0.9465], ["Si", 0.2772, 0.8934, 0.9796], ["Hf", 0.8543, 0.8123, 0.512], ["Si", 0.2949, 0.6203, 0.9234], ["Hf", 0.6841, 0.6234, 0.252], ["Si", 0.328, 0.2299, 0.6262], ["O", 0.5536, 0.051, 0.5291], ["O", 0.9835, 0.8274, 0.3803], ["O", 0.1083, 0.3902, 0.9211], ["O", 0.6564, 0.9048, 0.3838], ["O", 0.5945, 0.2702, 0.9197], ["Si", 0.0849, 0.4999, 0.0082], ["Si", 0.2663, 0.8276, 0.6486], ["O", 0.307, 0.9893, 0.8861], ["O", 0.2979, 0.947, 0.5849], ["Si", 0.3019, 0.4855, 0.6827], ["O", 0.1103, 0.6181, 0.3909], ["O", 0.1871, 0.5915, 0.0011], ["O", 0.0538, 0.2661, 0.2743], ["O", 0.3775, 0.2158, 0.9265], ["O", 0.1003, 0.0474, 0.6308], ["Si", 0.0579, 0.9412, 0.3438], ["O", 0.1421, 0.887, 0.0074], ["Si", 0.0506, 0.936, 0.6991], ["Si", 0.6224, 0.9294, 0.5144], ["O", 0.0428, 0.5803, 0.5967], ["O", 0.8375, 0.6635, 0.5899], ["O", 0.7809, 0.0625, 0.9906], ["O", 0.9944, 0.7429, 0.1213], ["Si", 0.3025, 0.1253, 0.8508], ["Si", 0.2023, 0.0377, 0.5407], ["O", 0.8121, 0.7067, 0.3664], ["O", 0.2073, 0.7414, 0.5556], ["O", 0.5862, 0.6458, 0.709], ["O", 0.0746, 0.4514, 0.1375], ["Si", 0.5338, 0.5959, 0.0154], ["O", 0.8509, 0.5964, 0.1706], ["O", 0.8786, 0.1672, 0.1727], ["O", 0.4474, 0.2537, 0.5661], ["O", 0.8083, 0.727, 0.978], ["O", 0.4742, 0.3198, 0.1024], ["Si", 0.6501, 0.2777, 0.7952], ["O", 0.1637, 0.8609, 0.7383], ["Si", 0.5701, 0.4913, 0.4073], ["Si", 0.8339, 0.0446, 0.1142], ["O", 0.1605, 0.9813, 0.4223], ["O", 0.3102, 0.7625, 0.931], ["O", 0.9119, 0.5169, 0.4211], ["Si", 0.4393, 0.0297, 0.1456], ["O", 0.78, 0.2371, 0.7971], ["O", 0.5244, 0.953, 0.2181], ["O", 0.2488, 0.5248, 0.5639], ["O", 0.5878, 0.1799, 0.7143], ["O", 0.6664, 0.2501, 0.5175], ["O", 0.6705, 0.7796, 0.1954], ["O", 0.5599, 0.6239, 0.3672], ["Hf", 0.9597, 0.6457, 0.3132], ["Si", 0.5214, 0.7786, 0.6878], ["Si", 0.9151, 0.5481, 0.5602], ["O", 0.9669, 0.5637, 0.9795], ["O", 0.5796, 0.555, 0.1351], ["O", 0.4757, 0.398, 0.3695], ["O", 0.2729, 0.346, 0.6878], ["O", 0.9788, 0.8576, 0.6102], ["O", 0.8585, 0.4295, 0.6039], ["O", 0.6335, 0.407, 0.7406], ["O", 0.5476, 0.7404, 0.0007], ["O", 0.7453, 0.993, 0.2013], ["O", 0.3445, 0.9408, 0.0917], ["Si", 0.104, 0.2516, 0.9503], ["Hf", 0.4021, 0.3043, 0.2469], ["Hf", 0.6625, 0.723, 0.8871], ["Si", 0.5682, 0.5049, 0.6705], ["O", 0.6234, 0.5578, 0.9157], ["O", 0.589, 0.8458, 0.7883], ["O", 0.2497, 0.1699, 0.5275], ["O", 0.3841, 0.7725, 0.6979], ["O", 0.4054, 0.5598, 0.979], ["O", 0.744, 0.9256, 0.5763], ["Si", 0.0502, 0.8758, 0.1053], ["Hf", 0.8708, 0.1142, 0.865], ["O", 0.9739, 0.0531, 0.3349], ["O", 0.1537, 0.24, 0.0774], ["Si", 0.8961, 0.659, 0.0554], ["O", 0.3429, 0.1335, 0.7225], ["Si", 0.1323, 0.33, 0.1855], ["Si", 0.5666, 0.1842, 0.5797], ["O", 0.2691, 0.5648, 0.7959], ["O", 0.1738, 0.1709, 0.862], ["O", 0.436, 0.4907, 0.6735], ["O", 0.6104, 0.4865, 0.5402]]}, "run_times": ["r²SCAN and HSE06 on the channel's crystal in our DFT code (8 atoms): 52 s on 16 vCPUs (AMD EPYC).", "melt, quench and vibrations of the glass with PET-MAD, 6 runs (105 atoms): 878 to 936 s each on 4 vCPUs (Intel Xeon).", "r²SCAN relaxation of the glass in our DFT code, 6 runs (105 atoms): 92 to 231 s each on 16 vCPUs (AMD EPYC, Intel Xeon).", "levels of the glass in our DFT code, once with HSE06 and twice with dielectric-dependent PBE0, 6 runs (105 atoms): 227 to 608 s each on 16 vCPUs (AMD EPYC, Intel Xeon).", "melt and quench of the insulator on the channel with PET-MAD, 10 runs (265 atoms): 1,218 to 4,780 s each on 16 vCPUs (AMD EPYC).", "r²SCAN relaxation of the stack in our DFT code, 10 runs (265 atoms): 267 to 689 s each on 16 vCPUs (AMD EPYC, Intel Xeon)."]}